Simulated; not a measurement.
{"formula": "LaPtSn3", "space_group": "P2_1/m", "property": "Bader charges", "method": {"name": "r²SCAN, with Bader's analysis of the density", "program": "our DFT code", "known_error": "In our tests on over 100 crystals, our DFT code's and VASP's mean charges of an element differed by 0.01 e in the median, and by about 0.3 e at most, in perchlorates, where our DFT code's match a calculation with all the electrons."}, "notes": ["Sites are numbered by element in the order of the structure's list, and are given only where an element's atoms differ by 0.05 e or more.", "A Bader charge is not an oxidation state: in a salt it's usually smaller, and in an alloy it also counts how the atoms share the space.", "Our own script averages the atoms' charges, and gives any maximum of the density on a bond between two like atoms of a non-metal or metalloid to those atoms.", "Electrons between the atoms, as in an electride, count as an atom's unless the density has a maximum there.", "The values leave out spin–orbit coupling.", "The remaining notes are on the crystal's structure and ground state.", "r²SCAN puts grey tin, the reference for Sn, about 0.1 eV per atom too far below white tin, the metal (against the real difference in Mehl et al., arXiv:2010.07168). So a metal's formation energy can be about 0.1 eV too high for each Sn atom, as our fit to measured intermetallics also finds, with a wide scatter. That changes its energy above the hull only where elemental Sn is a competing phase."], "caution": "The crystal's structure or ground state is in some doubt; see the notes after the results.", "values": {"mean_charges_e": {"La": 1.52, "Pt": -1.4, "Sn": -0.04}, "charges_of_unlike_sites_e": {"Sn1": -0.3, "Sn2": 0.09}, "mean_basin_volumes_Å3": {"La": 23.5, "Pt": 25.8, "Sn": 26.2}}, "structure": {"cell": {"a": 6.03, "b": 6.809, "c": 6.242, "beta": 92.42}, "sites": [["La", "2e", 0.1333, 0.25, 0.3311], ["Pt", "2e", 0.6519, 0.25, 0.5286], ["Sn", "2e", 0.9526, 0.25, 0.8446], ["Sn", "4f", 0.3811, 0.0204, 0.7834]], "relaxed_in": "r²SCAN", "starting_structure": "a calculated one from the Alexandria database"}, "ground_state": {"method": "r²SCAN", "program": "our DFT code", "energy_above_hull_meV_per_atom": 63, "magnetic_order": "none"}, "notes_on_the_results": {"notes": ["The remaining notes are on the crystal's structure and ground state.", "Another structure of this formula, one from Alexandria in space group Cmmm, lies 52 meV per atom below the crystal."]}, "run_times": {"this_property": ["Our DFT code, r²SCAN single point with Bader charges (10 atoms, 320 k-points): 12 s on 16 vCPUs (AMD EPYC)."]}}